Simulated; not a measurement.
{"formula": "PdIn", "space_group": "Cmcm", "property": "plasma frequency and Fermi velocity", "method": {"name": "r²SCAN", "program": "The DFT code and BoltzTraP2 26.3.1", "known_error": "In our tests on 28 metals, its plasma frequencies missed the measured ones by 13% in the median and were mostly too high, most of all in the magnets Fe and FeSn, at 1.7 and 2.6 times the measured."}, "notes": ["BoltzTraP2 interpolated the bands from 1725 irreducible k-points. The sums over the Fermi surface are at 300 K, without spin–orbit coupling. The plasma frequency is Drude's, unscreened. All electrons are taken to have one mean free path λ, which isn't calculated. Correlations that make electrons heavier are left out."], "caution": "The crystal's structure or ground state is in some doubt; see the notes after the results.", "structure": {"cell": {"a": 3.207, "b": 19.537, "c": 4.577}, "sites": [["Pd", "4c", 0, 0.0646, 0.25], ["Pd", "4c", 0, 0.8266, 0.25], ["In", "4c", 0, 0.4431, 0.25], ["In", "4c", 0, 0.6862, 0.25]], "relaxed_in": "r²SCAN", "starting_structure": "a calculated one from the Alexandria database"}, "values": {"plasma_frequency_eV": 6.8, "rms_fermi_velocity_1e5_m_per_s": 10.0, "resistivity_times_mean_free_path_1e-16_ohm_m2": 11.0, "lowest_plasma_frequency_eV": 6.24, "highest_plasma_frequency_eV": 7.26, "resistivity_times_mean_free_path_along_best_axis_1e-16_ohm_m2": 10.0, "resistivity_times_mean_free_path_along_worst_axis_1e-16_ohm_m2": 12.3}, "ground_state": {"method": "r²SCAN", "program": "dft", "energy_above_hull_meV_per_atom": 52, "magnetic_order": "none"}, "notes_on_the_results": {"notes": ["The plasma frequency is 7.26 eV along c, 6.85 along b and 6.24 along a, with a root mean square of 6.80. On their own k-mesh, these sums have 0.32 states per eV and atom at the Fermi level.", "The resistivity times λ is 10.0 × 10⁻¹⁶ Ω m² along c, 10.9 along b and 12.3 along a, with a harmonic mean of 11.0.", "The remaining notes are on the crystal's structure and ground state.", "Another structure of this formula, one built by analogy with a form of PdAl, in space group P2_13, lies 52 meV per atom below the crystal.", "Another structure of this formula, one from the Materials Project in space group Pm-3m, lies 46 meV per atom below the crystal."]}, "run_times": {"this_property": ["r²SCAN single point with band energies (8 atoms, 384 k-points, bands at 108 k-points): 25 s on 4 vCPUs (Intel Xeon).", "r²SCAN single point with band energies, 7 runs (8 atoms, 384 k-points): from 9 s (bands at 320 k-points) to 27 s (bands at 654 k-points) on 16 vCPUs, summing to 2.0 min.", "BoltzTraP2, band interpolation and Boltzmann transport, 4 runs (8 atoms, 7 bands): from 10 s (108 irreducible k-points) to 17 s (1,725 irreducible k-points) on 4 vCPUs (AMD EPYC), summing to 49 s.", "Together these used 36 vCPU-minutes."]}}